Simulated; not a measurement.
{"material": "amorphous SiO₂/largely crystalline HfO₂ with an oxide layer of Te, at 10.9×10¹⁴ cations/cm²", "family": "thinner and thicker dipole layers between amorphous silica and largely crystalline hafnia", "design": {"dopant": "Te", "codopant": null, "share": 50, "cations": 12}, "added_cations_1e14_per_cm2": {"Te": 10.88}, "method": "Learned potentials made this structure. NEP89 quenched the two films, and PET-MAD relaxed them, and then, with every mass set to 25 u, melted the middle of the stack at 5000 K, held it at 3200 K for 4.5 ps, cooled it to 1400 K in 9 ps and then to 100 K, and relaxed it. r²SCAN at 500 eV (PAW, Γ point, dipole correction) then relaxed it for up to 12 steps, towards 0.12 eV/Å. Atoms tagged 0 stayed where the potentials put them, and those tagged 2 moved as one body. The undoped stacks' and crystalline oxides' values were calculated beforehand in the DFT code, with the same PAW files. A threshold shift is the vacuum step of a blank, which is the same stack with a layer of HfO₂, less this stack's. The blank's layer has as many cations as this one. What HSE06 adds to the blank is taken from a blank with eight. No cell was tested for whether bonds still join the silica to the hafnia.", "check_against_measurements": "At this dose the method failed its check. With La, Al and Y, mean shifts from the blank were 0.37 V off, where predicting no shift gives 0.29, though the three came out in the measured order. From the stack with no layer, which wasn't the check's zero, they were 0.20 V off. The measured values were interpolated or scaled from other doses, and the other elements and quantities are unchecked at this one. No measured shift was compared for Te.", "limits": "There is no silicon channel, gate metal or fixed charge, and the layer was put at the interface by hand. The potentials have no explicit long-range electrostatics. PET-MAD's energies favour large dipoles more than r²SCAN's do, so it probably exaggerates differences between layers. The slab's free faces can set its gap. The melt's height is fixed by an assumed volume for each oxide, which the added thickness mostly repeats.", "note": "This is one small glass. Its step scatters from glass to glass by 0.6 to 1.2 V, depending on the layer, so only the mean of many is a prediction. A state's shares are as the DFT code divides it among the atoms, and another division would give other shares.", "zero_of_the_shifts": "The blank only adds HfO₂ to HfO₂, which should shift nothing, yet its vacuum step lies 0.41 ± 0.05 V from that of the stack with no layer, for an unknown cause. So the zero of these shifts is unsure by about that much, and those from the blank were mostly more negative than the measured ones.", "threshold_shift_of_all_cells_V": {"mean": -0.941, "standard_error": 0.08, "cells": 128, "mean_from_the_stack_with_no_layer": -0.531}, "r2SCAN": {"vacuum_step_hafnia_less_silica_eV": -0.575, "slab_gap_eV": 2.203, "highest_filled_state_shares": {"O": 0.76, "Si": 0.0, "Hf": 0.04, "Te": 0.2}, "lowest_empty_state_shares": {"O": 0.45, "Si": 0.01, "Hf": 0.02, "Te": 0.53}, "threshold_shift_V": -1.201, "largest_force_left_eV_per_angstrom": 0.058, "dopants": {"Te": {"effective_coordination_number": 3.38, "oxygen_bond_angstrom": 1.935, "share_of_its_oxygens_on_Si": 0.22, "share_of_its_oxygens_on_Hf": 0.56}}, "Si_O_Si_bridges": 43, "oxygens_on_one_Si": 10, "O_O_bonds": 0}, "structure_from_the_learned_potentials": {"cell_angstrom": [10.5, 10.5, 32.0], "elements": "O Si O Si O O O O O O Si O Si O O O O Si O Si O O O Si O O Si O O O O Si Si Si O O Si O Si O O O O O O O Si Si Si O Si O Si Si O Si O O O O Si O Si Si O O O O O O Si O O Hf O O O O O O O Hf O O Hf O O Hf Hf Hf Hf O O O O O Hf O O O O O Hf O Hf Hf Hf O Hf O Hf Hf O O O Hf O Hf Hf O O O O Hf O O O O O O Hf O O Hf O O Hf O O Hf Hf O O O O O O O O O O Te Te Te O Te Te Te O O O O O Te O O O Te Te O O O Te O O O Te Te O O", "tags": "100011000101101101011011100110011111000111001110001001111000010000000100112112122211122211122211212112212121122112112112212212222112221121122211111111111111111111111111111111111111", "positions_angstrom": [[1.005, 3.36, 10.394], [8.499, 0.38, 6.634], [6.005, 5.307, 8.226], [9.253, 5.872, 7.169], [7.119, 10.034, 12.478], [6.794, 3.414, 10.214], [2.183, 1.842, 8.415], [8.112, 10.235, 8.077], [0.698, 2.908, 6.494], [6.658, 8.629, 9.068], [9.8, 2.844, 7.341], [0.757, 2.219, 12.745], [0.993, 1.958, 9.526], [5.594, 0.103, 7.608], [7.503, 10.21, 17.398], [8.711, 8.962, 10.477], [1.512, 9.627, 8.083], [8.023, 7.782, 9.501], [10.091, 1.973, 8.678], [1.297, 3.561, 11.983], [4.372, 4.279, 9.949], [7.318, 10.379, 5.622], [6.901, 0.56, 10.205], [4.09, 4.624, 11.513], [6.898, 6.661, 13.103], [7.854, 5.862, 6.337], [1.434, 7.113, 6.32], [1.338, 8.975, 18.966], [9.457, 6.728, 12.504], [1.994, 0.681, 6.054], [9.397, 4.352, 7.708], [6.809, 9.868, 16.02], [8.026, 6.151, 12.065], [0.264, 0.805, 12.051], [1.189, 2.65, 22.578], [2.848, 8.289, 10.036], [5.011, 2.874, 6.419], [5.503, 6.865, 6.119], [4.252, 7.87, 6.126], [7.596, 6.616, 10.576], [9.613, 5.381, 14.813], [9.21, 0.829, 11.568], [9.069, 6.907, 8.432], [4.816, 9.271, 5.411], [0.697, 4.84, 12.723], [0.989, 7.095, 14.112], [6.84, 3.527, 11.848], [2.5, 8.381, 8.475], [2.096, 2.129, 6.81], [8.59, 2.023, 6.612], [10.437, 5.995, 13.579], [5.71, 4.23, 5.838], [5.738, 3.947, 9.102], [6.547, 0.771, 13.368], [7.034, 2.171, 12.707], [8.051, 10.29, 11.158], [2.922, 3.669, 12.117], [1.685, 7.072, 7.939], [0.053, 6.23, 6.201], [9.991, 10.393, 6.328], [1.025, 9.971, 6.553], [5.431, 4.197, 12.331], [6.66, 10.376, 8.789], [6.28, 5.552, 6.625], [3.852, 8.416, 7.593], [5.303, 1.534, 5.537], [3.381, 3.003, 6.385], [5.571, 2.79, 7.964], [1.128, 8.597, 5.725], [0.441, 10.177, 13.17], [5.718, 0.02, 5.984], [2.946, 6.941, 5.634], [4.469, 7.963, 22.685], [8.276, 9.19, 21.262], [6.406, 9.208, 24.769], [3.125, 2.501, 17.463], [1.192, 5.293, 22.91], [6.403, 3.962, 24.771], [9.919, 0.112, 20.927], [8.156, 3.636, 26.582], [8.156, 8.887, 26.582], [4.654, 5.076, 25.064], [5.025, 2.068, 15.709], [1.06, 0.114, 22.957], [9.871, 1.492, 22.428], [9.904, 9.21, 24.766], [1.162, 1.193, 26.529], [8.154, 10.325, 25.056], [8.213, 4.174, 21.118], [2.957, 1.618, 22.416], [2.398, 7.008, 19.133], [9.908, 1.235, 24.575], [4.656, 1.193, 26.529], [2.902, 3.963, 24.771], [4.714, 2.518, 22.392], [2.372, 5.642, 20.617], [4.656, 10.324, 25.057], [1.24, 7.871, 22.796], [1.153, 3.634, 26.589], [8.157, 0.085, 22.888], [5.353, 1.398, 18.53], [6.405, 6.486, 24.58], [2.904, 7.74, 26.161], [8.059, 5.3, 22.893], [2.904, 2.487, 26.156], [0.998, 4.115, 21.123], [9.905, 2.489, 26.157], [7.243, 8.483, 15.238], [1.531, 9.0, 14.315], [1.15, 8.887, 26.583], [1.155, 5.074, 25.064], [9.976, 6.757, 22.507], [6.755, 0.25, 20.668], [2.907, 1.24, 24.569], [8.102, 2.674, 22.638], [2.886, 6.59, 22.46], [4.651, 3.634, 26.585], [6.354, 6.678, 22.516], [1.143, 9.374, 21.34], [9.908, 3.959, 24.77], [8.148, 1.197, 26.526], [4.808, 8.066, 13.666], [1.161, 6.446, 26.533], [1.154, 10.326, 25.056], [6.353, 8.324, 21.261], [2.909, 6.49, 24.577], [2.903, 9.214, 24.774], [9.904, 6.485, 24.579], [8.157, 6.445, 26.535], [8.202, 4.914, 18.882], [6.447, 1.564, 22.342], [6.403, 1.236, 24.57], [4.656, 8.883, 26.582], [6.406, 7.737, 26.161], [0.523, 9.124, 16.148], [3.306, 5.765, 17.759], [9.905, 7.742, 26.158], [4.058, 8.18, 18.457], [2.956, 7.996, 15.878], [6.403, 2.488, 26.154], [8.157, 5.075, 25.062], [4.655, 6.443, 26.539], [2.79, 0.161, 21.052], [4.647, 5.492, 22.905], [6.873, 2.754, 20.354], [9.904, 5.409, 21.009], [2.626, 8.771, 12.613], [5.184, 9.566, 16.247], [8.222, 7.813, 22.739], [4.824, 0.035, 22.819], [9.841, 2.884, 20.854], [5.994, 7.068, 14.713], [2.538, 5.882, 16.039], [7.324, 1.349, 18.987], [3.668, 6.177, 11.747], [5.247, 3.018, 17.414], [4.036, 8.081, 11.65], [8.77, 4.925, 16.588], [8.144, 7.991, 19.462], [7.16, 2.669, 17.422], [2.652, 2.755, 20.485], [1.094, 0.762, 10.631], [6.744, 5.755, 20.713], [3.541, 9.41, 17.158], [4.877, 0.82, 13.289], [3.938, 5.234, 15.068], [0.976, 3.848, 18.863], [7.158, 6.522, 18.868], [3.634, 1.726, 14.419], [2.796, 0.165, 15.015], [8.063, 4.528, 12.158], [2.825, 8.056, 20.863], [10.296, 8.456, 17.783], [7.03, 4.952, 15.96], [0.776, 6.806, 17.866], [7.003, 0.537, 14.886], [4.629, 9.306, 21.282], [1.845, 2.21, 18.838], [8.615, 6.775, 17.139], [10.058, 8.134, 21.009]]}, "structure_after_r2SCAN": {"cell_angstrom": [10.5, 10.5, 32.0], "elements": "O Si O Si O O O O O O Si O Si O O O O Si O Si O O O Si O O Si O O O O Si Si Si O O Si O Si O O O O O O O Si Si Si O Si O Si Si O Si O O O O Si O Si Si O O O O O O Si O O Hf O O O O O O O Hf O O Hf O O Hf Hf Hf Hf O O O O O Hf O O O O O Hf O Hf Hf Hf O Hf O Hf Hf O O O Hf O Hf Hf O O O O Hf O O O O O O Hf O O Hf O O Hf O O Hf Hf O O O O O O O O O O Te Te Te O Te Te Te O O O O O Te O O O Te Te O O O Te O O O Te Te O O", "tags": "100011000101101101011011100110011111000111001110001001111000010000000100112112122211122211122211212112212121122112112112212212222112221121122211111111111111111111111111111111111111", "positions_angstrom": [[1.066, 3.371, 10.317], [8.499, 0.38, 6.634], [6.005, 5.307, 8.226], [9.253, 5.872, 7.169], [7.136, 10.08, 12.445], [6.827, 3.438, 10.182], [2.183, 1.842, 8.415], [8.112, 10.235, 8.077], [0.698, 2.908, 6.494], [6.657, 8.638, 9.063], [9.8, 2.844, 7.341], [0.786, 2.262, 12.676], [0.998, 1.956, 9.503], [5.594, 0.103, 7.608], [7.495, 10.256, 17.301], [8.719, 8.993, 10.452], [1.512, 9.627, 8.083], [8.028, 7.801, 9.497], [10.091, 1.973, 8.678], [1.364, 3.574, 11.893], [4.379, 4.278, 9.935], [7.318, 10.379, 5.622], [6.897, 0.586, 10.185], [4.13, 4.67, 11.496], [7.045, 6.659, 13.146], [7.854, 5.862, 6.337], [1.434, 7.113, 6.32], [1.49, 8.909, 18.609], [9.532, 6.781, 12.376], [1.994, 0.681, 6.054], [9.397, 4.352, 7.708], [6.851, 9.901, 15.892], [8.086, 6.176, 12.032], [0.264, 0.847, 12.002], [1.256, 2.664, 22.224], [2.857, 8.295, 10.024], [5.011, 2.874, 6.419], [5.503, 6.865, 6.119], [4.252, 7.87, 6.126], [7.583, 6.65, 10.569], [9.862, 5.411, 14.671], [9.214, 0.887, 11.512], [9.069, 6.907, 8.432], [4.816, 9.271, 5.411], [0.77, 4.896, 12.521], [1.177, 7.121, 13.859], [6.888, 3.58, 11.812], [2.5, 8.381, 8.475], [2.096, 2.129, 6.81], [8.59, 2.023, 6.612], [10.569, 6.058, 13.389], [5.71, 4.23, 5.838], [5.738, 3.947, 9.102], [6.551, 0.832, 13.308], [7.064, 2.222, 12.657], [8.064, 10.326, 11.132], [2.983, 3.674, 12.084], [1.685, 7.072, 7.939], [0.053, 6.23, 6.201], [9.991, 10.393, 6.328], [1.025, 9.971, 6.553], [5.497, 4.286, 12.284], [6.66, 10.376, 8.789], [6.28, 5.552, 6.625], [3.852, 8.416, 7.593], [5.303, 1.534, 5.537], [3.381, 3.003, 6.385], [5.571, 2.79, 7.964], [1.128, 8.597, 5.725], [0.445, 10.209, 13.092], [5.718, 0.02, 5.984], [2.946, 6.941, 5.634], [4.522, 7.986, 22.333], [8.371, 9.203, 20.899], [6.478, 9.216, 24.397], [3.06, 2.339, 17.151], [1.263, 5.299, 22.532], [6.476, 3.969, 24.398], [10.024, 0.106, 20.563], [8.229, 3.643, 26.209], [8.228, 8.894, 26.21], [4.726, 5.083, 24.692], [5.022, 2.164, 15.526], [1.145, 0.123, 22.581], [9.94, 1.487, 22.069], [9.977, 9.217, 24.393], [1.235, 1.201, 26.156], [8.227, 10.332, 24.683], [8.273, 4.18, 20.782], [3.004, 1.599, 22.048], [2.516, 6.937, 18.797], [9.98, 1.242, 24.202], [4.729, 1.201, 26.156], [2.974, 3.97, 24.399], [4.748, 2.514, 22.009], [2.488, 5.575, 20.268], [4.728, 10.331, 24.684], [1.313, 7.874, 22.431], [1.225, 3.641, 26.216], [8.233, 0.101, 22.513], [5.4, 1.349, 18.307], [6.477, 6.493, 24.207], [2.977, 7.747, 25.788], [8.113, 5.319, 22.516], [2.977, 2.494, 25.784], [1.057, 4.112, 20.766], [9.978, 2.496, 25.784], [7.341, 8.527, 15.145], [1.598, 9.041, 14.172], [1.223, 8.894, 26.21], [1.227, 5.081, 24.691], [10.059, 6.762, 22.136], [6.94, 0.285, 20.258], [2.98, 1.247, 24.196], [8.169, 2.687, 22.291], [2.978, 6.569, 22.106], [4.723, 3.641, 26.212], [6.424, 6.728, 22.173], [1.23, 9.346, 20.984], [9.98, 3.966, 24.397], [8.22, 1.204, 26.154], [4.932, 8.04, 13.518], [1.233, 6.453, 26.16], [1.226, 10.333, 24.683], [6.435, 8.406, 20.995], [2.982, 6.497, 24.204], [2.976, 9.221, 24.402], [9.977, 6.493, 24.206], [8.229, 6.453, 26.162], [8.237, 4.924, 18.552], [6.508, 1.587, 21.971], [6.476, 1.243, 24.198], [4.728, 8.89, 26.21], [6.478, 7.745, 25.788], [0.457, 9.048, 15.902], [3.414, 5.698, 17.413], [9.978, 7.749, 25.786], [4.191, 8.097, 18.172], [2.985, 8.051, 15.707], [6.475, 2.496, 25.782], [8.229, 5.083, 24.689], [4.728, 6.45, 26.166], [2.875, 0.109, 20.697], [4.732, 5.51, 22.531], [6.882, 2.799, 20.048], [9.97, 5.402, 20.645], [2.783, 8.916, 12.533], [5.234, 9.586, 16.047], [8.329, 7.827, 22.374], [4.909, 0.04, 22.419], [9.893, 2.875, 20.493], [6.075, 7.094, 14.681], [2.636, 5.894, 15.718], [7.431, 1.416, 18.661], [3.686, 6.217, 11.681], [5.162, 2.971, 17.303], [4.131, 8.106, 11.587], [8.87, 4.941, 16.328], [8.134, 7.97, 19.16], [7.064, 2.754, 17.135], [2.604, 2.649, 20.061], [1.103, 0.765, 10.597], [6.775, 5.797, 20.353], [3.62, 9.413, 16.994], [4.891, 0.876, 13.211], [4.049, 5.336, 14.73], [0.986, 3.865, 18.472], [7.182, 6.515, 18.55], [3.613, 1.743, 14.327], [2.829, 0.165, 14.934], [8.138, 4.554, 12.101], [2.923, 8.006, 20.516], [10.358, 8.356, 17.553], [7.176, 5.133, 15.618], [0.869, 6.727, 17.577], [7.051, 0.607, 14.814], [4.681, 9.305, 20.909], [1.7, 2.165, 18.462], [8.792, 6.78, 16.89], [10.146, 8.115, 20.599]]}, "run_times": ["melt and quench of 2 cells with the learned potential PET-MAD, 64 runs (180 atoms): 2,871 to 10,060 s each on 4 vCPUs (AMD EPYC, Intel Xeon).", "r²SCAN relaxation, 128 runs (180 atoms): 181 to 1,734 s each on 16 vCPUs (AMD EPYC, Intel Xeon).", "HSE06 single point, 4 runs (180 atoms): 1,315 to 2,470 s each on 16 vCPUs (Intel Xeon)."]}